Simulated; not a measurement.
{"formula": "YRu4P2", "space_group": "P4_2/mnm", "property": "orbital make-up of the electronic states", "method": {"name": "r²SCAN, with Löwdin's projections of the states", "program": "our DFT code", "known_error": "In our tests on 61 crystals, our DFT code and VASP agreed within 0.05 eV on a centre and 1 point on a share nine times in ten, but another choice of orbitals often changes a share by 10 to 60% of itself, and typically moves a centre by 0.1 eV, or by 0.3 for an early metal's d and 0.7 for a metal's p."}, "notes": ["Our DFT code projects the states on free atoms' orbitals, made orthogonal by Löwdin's method, and our own script averages over energy, so counts and shares are approximate.", "A shell's centre is the mean energy of the middle 80% of its filled states, over all its element's atoms, and its marks are the means around their 10% and 90% points. Its count includes its share of the bonds, so a formally empty shell has one too.", "Energies are from the Fermi level, and states are counted down to −12 eV, or −17 for Y 4d and P 3p. A shell may have gaps between its marks, so its centre is a mean and needn't be a level. Weight in a distant band can pull a mark far out, and the centre too.", "Densities of states are of both spins, and are converged to about 5%, except beside narrow peaks and in dips. Those at the Fermi level are averaged over about 0.1 eV, so beside a steep edge they take in its tail.", "The rest of the states lies in shells that aren't named, such as most elements' outer s, or in no orbital, as between the atoms. Most metals' empty p shells aren't projected on, so their neighbours' counts and shares take in part of that weight.", "The d shell of Y is wide enough to take in part of the neighbours' states, so its weight in the filled states and at the Fermi level can be too high."], "structure": {"cell": {"a": 7.444, "c": 3.758}, "sites": [["Y", "2a", 0, 0, 0], ["Ru", "8i", 0.1642, 0.5727, 0], ["P", "4f", 0.2749, 0.2749, 0]], "relaxed_in": "r²SCAN", "starting_structure": "a calculated one from the Alexandria database"}, "values": {"filled_shells": {"Y 4d": {"electrons_per_atom": 2.2, "centre_eV": -3.08, "lower_mark_eV": null, "upper_mark_eV": -0.7}, "Ru 4d": {"electrons_per_atom": 7.2, "centre_eV": -3.06, "lower_mark_eV": -5.9, "upper_mark_eV": -0.7}, "P 3p": {"electrons_per_atom": 3.4, "centre_eV": -5.29, "lower_mark_eV": -6.9, "upper_mark_eV": -2.2}}, "states_at_the_fermi_level_per_eV_per_atom": 0.76, "mean_states_per_eV_per_atom_in_ranges_from_the_fermi_level": {"−1.5 to 0 eV": 0.7, "−0.3 to 0 eV": 0.67, "0 to 0.3 eV": 0.81, "0 to 1.5 eV": 0.66}, "shares_at_the_fermi_level_percent": {"Ru 4d": 84, "P 3p": 5, "Y 4d": 5, "the rest": 6}, "states_at_the_fermi_level_per_eV_per_atom_of_its_element": {"Y 4d": 0.26, "Ru 4d": 1.11, "P 3p": 0.14}}, "ground_state": {"method": "r²SCAN", "program": "our DFT code", "energy_above_hull_meV_per_atom": 79, "magnetic_order": "none"}, "notes_on_the_results": {"notes": ["Part of Y 4d lies far down, among the s bands, which pull its lower mark down to −8.8 eV, so that isn't given as a value.", "Within 1.5 eV of the Fermi level the density of states, per eV and atom and averaged over about 0.1 eV, is highest (0.89) at +0.10 eV. Within 1.5 eV of the Fermi level it is lowest (0.45) at +1.45 eV."]}, "run_times": {"this_property": ["Our DFT code, r²SCAN single point with density of states (14 atoms, 250 k-points, 1,458-point k-mesh for the density of states): 35 s on 16 vCPUs (Intel Xeon)."]}}